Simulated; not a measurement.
{"formula": "SrZnSn(PO4)2", "space_group": "P-1", "property": "dielectric response", "method": {"name": "r²SCAN perturbation theory, at 0 K", "program": "dft", "known_error": "In our tests against measurements, in r²SCAN, electronic permittivities of main-group and closed-shell compounds were typically 4% too high (65 crystals), and static ones under 20 were 4% off (85, mostly measured at room temperature)."}, "notes": ["The indices and the reflectance, at normal incidence, hold well below the gap and above the vibrations, and the polarisability is by Clausius and Mossotti's relation. A single permittivity is a mean over directions, and the single index and the reflectance follow from the mean electronic permittivity. The principal indices are listed lowest first, and the birefringence is their spread.", "Tensors have x along a and y in the plane of a and b, and a Born tensor is that of the atom at its site's listed position, with a row for each direction of the field. An element's sites are numbered in the structure's order.", "The listed frequencies are harmonic, at Γ and transverse, with each degenerate set given once. Stability away from Γ wasn't calculated.", "The values leave out spin–orbit coupling.", "The remaining notes are on the crystal's structure and ground state.", "The gap in r²SCAN is typically 20 to 30% too narrow, by our tests."], "structure": {"cell": {"a": 5.343, "b": 8.291, "c": 9.474, "alpha": 109.89, "beta": 106.34, "gamma": 93.36}, "sites": [["Sr", "2i", 0.1144, 0.2622, 0.5089], ["Zn", "2i", 0.399, 0.6959, 0.8895], ["Sn", "2i", 0.0083, 0.8383, 0.1144], ["P", "2i", 0.1807, 0.5184, 0.245], ["P", "2i", 0.4513, 0.9776, 0.7365], ["O", "2i", 0.0516, 0.6052, 0.9014], ["O", "2i", 0.1328, 0.7083, 0.2697], ["O", "2i", 0.1704, 0.4918, 0.3937], ["O", "2i", 0.2441, 0.0419, 0.6331], ["O", "2i", 0.3048, 0.8215, 0.7501], ["O", "2i", 0.3061, 0.0676, 0.3169], ["O", "2i", 0.4473, 0.4982, 0.2125], ["O", "2i", 0.4055, 0.8735, 0.0958]], "relaxed_in": "r²SCAN", "starting_structure": "a calculated one from the Alexandria database"}, "values": {"static_permittivity": 9.22, "electronic_permittivity": 3.08, "ionic_permittivity": 6.14, "refractive_index": 1.76, "principal_refractive_indices": [1.726, 1.748, 1.794], "birefringence": 0.068, "reflectance_below_the_gap": 0.075, "electronic_polarisability_Å3_per_formula_unit": 18.3, "static_permittivity_tensor": [[9.92, 0.22, 0.04], [0.22, 7.68, 1.87], [0.04, 1.87, 10.1]], "electronic_permittivity_tensor": [[3.21, 0.03, 0], [0.03, 3.05, 0.02], [0, 0.02, 2.99]], "born_charges_e": [{"site": "Sr", "mean": 2.7, "tensor": [[2.42, -0.09, -0.04], [-0.06, 2.65, 0.08], [-0.18, -0.08, 3.04]]}, {"site": "Zn", "mean": 2.21, "tensor": [[2.59, -0.08, -0.23], [-0.02, 2.11, 0.03], [-0.06, 0.19, 1.93]]}, {"site": "Sn", "mean": 2.77, "tensor": [[3.01, -0.13, -0.16], [-0.2, 2.67, 0.1], [-0.05, 0.27, 2.63]]}, {"site": "P1", "mean": 3.55, "tensor": [[3.29, 0.15, -0.04], [-0.33, 3.95, 0.68], [0.01, -0.29, 3.41]]}, {"site": "P2", "mean": 3.22, "tensor": [[3.94, -0.1, 0.47], [0.49, 3.01, 0], [0.44, -0.17, 2.71]]}, {"site": "O1", "mean": -1.85, "tensor": [[-1.78, -0.2, -0.13], [-0.21, -1.59, -0.96], [-0.16, -0.72, -2.16]]}, {"site": "O2", "mean": -1.95, "tensor": [[-1.11, 0.32, 0.11], [0.73, -3.28, 0.48], [-0.02, 0.54, -1.45]]}, {"site": "O3", "mean": -1.76, "tensor": [[-1.29, -0.12, 0.33], [-0.1, -1.88, 0.34], [0.43, 0.61, -2.1]]}, {"site": "O4", "mean": -1.73, "tensor": [[-1.8, 0.46, -0.31], [0.21, -1.64, 0.34], [-0.3, 0.5, -1.75]]}, {"site": "O5", "mean": -1.71, "tensor": [[-1.51, -0.31, -0.13], [-0.4, -2.27, 0.31], [-0.15, 0.32, -1.33]]}, {"site": "O6", "mean": -1.83, "tensor": [[-2.58, 0.08, 0.12], [-0.25, -1.19, -0.49], [-0.07, -0.45, -1.72]]}, {"site": "O7", "mean": -1.73, "tensor": [[-2.49, 0.11, 0.16], [0.53, -1.4, -0.46], [0.26, -0.23, -1.31]]}, {"site": "O8", "mean": -1.9, "tensor": [[-2.67, -0.1, -0.14], [-0.39, -1.13, -0.46], [-0.15, -0.51, -1.91]]}], "infrared_active_frequencies_cm-1": [70, 92, 99, 112, 120, 130, 139, 155, 160, 176, 179, 208, 242, 249, 265, 276, 295, 318, 342, 384, 473, 498, 511, 525, 533, 580, 606, 648, 916, 959, 977, 988, 991, 1084, 1108, 1126], "permittivity_that_each_adds": [0.78, 0.55, 0.07, 0.63, 0.1, 0.03, 0.13, 0.57, 0.36, 0.38, 0.28, 0.22, 0.4, 0.2, 0.15, 0.15, 0.13, 0.14, 0.01, 0.02, 0.04, 0.03, 0.05, 0.02, 0.05, 0.05, 0.04, 0.06, 0.1, 0.01, 0.06, 0.07, 0.09, 0.02, 0.07, 0.06], "other_optical_frequencies_cm-1": [54, 64, 73, 85, 95, 107, 110, 124, 133, 138, 151, 160, 169, 180, 207, 230, 252, 269, 290, 297, 317, 359, 387, 474, 497, 517, 536, 542, 581, 612, 648, 911, 965, 967, 984, 998, 1069, 1133, 1145], "highest_polar_longitudinal_frequency_cm-1": 1174}, "ground_state": {"method": "r²SCAN", "program": "dft", "energy_above_hull_meV_per_atom": 38, "magnetic_order": "none"}, "notes_on_the_results": {"notes": ["Of the 6.14 that the ions add to the mean permittivity, 0.78 comes from the vibration at 70 cm⁻¹ (kinetic energy 31% Sn, 24% Zn, 24% O and 11% Sr), 0.63 from that at 112 cm⁻¹ (49% O, 25% Zn and 17% Sn) and 0.57 from that at 155 cm⁻¹ (64% O and 22% Sr). The polar vibrations' mean frequency, weighted by what each adds and taken over inverse squares, is 127 cm⁻¹.", "The lowest optical vibration's kinetic energy is 56% Sn, 24% O and 11% Zn, and the highest one's 59% O and 41% P.", "The structure's symmetry forbids piezoelectricity."]}, "run_times": {"this_property": ["r²SCAN DFPT Γ-point phonons, permittivity and Born charges with their ground state (26 atoms, 36 k-points, further k-points of its own for the field's response): 1.9 min on 16 vCPUs (Intel Xeon)."]}}